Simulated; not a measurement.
{"formula": "HfNbO4", "space_group": "Cmmm", "property": "effective masses", "method": {"name": "r²SCAN without spin–orbit coupling or phonons, as the bare bands' conductivity masses, averaged over each edge's carriers at 300 K", "program": "The DFT code and BoltzTraP2 26.3.1", "known_error": "We have no test on magnets, whose masses depend strongly on the functional."}, "notes": ["A carrier's mass is the harmonic mean over directions.", "The distance to the next band is the least at one k-point, among the states within 0.1 eV of the edge.", "The masses are averaged over magnetic domains.", "The moments are held in their order, which a real crystal may have lost at 300 K. Another order, even of nearly the same energy, can halve or double a heavy mass.", "The remaining notes are on the crystal's structure and ground state.", "r²SCAN can choose the wrong magnetic order, or give one to a crystal that really has none."], "caution": "Some of these results are doubtful; see the notes after them.", "values": {"electron_mass_mₑ": 1.4, "electron_masses_by_direction_mₑ": {"along b": 0.96, "along c": 1.6, "along a": 1.8}, "electron_density_of_states_mass_mₑ": 1.5, "effective_density_of_conduction_states_at_300_K_per_cm3": 4.5e+19, "distance_to_the_next_conduction_band_of_its_spin_eV": 0.13, "hole_mass_mₑ": 1.8, "hole_masses_by_direction_mₑ": {"along c": 0.68, "along b": 6.5, "along a": 13}, "hole_density_of_states_mass_mₑ": 4.7, "effective_density_of_valence_states_at_300_K_per_cm3": 2.6e+20, "distance_to_the_next_valence_band_of_its_spin_eV": "over 3"}, "structure": {"cell": {"a": 6.782, "b": 6.834, "c": 3.181}, "sites": [["Hf", "2a", 0, 0, 0], ["Nb", "2c", 0.5, 0, 0.5], ["O", "4h", 0.1982, 0, 0.5], ["O", "4i", 0, 0.3057, 0]], "relaxed_in": "r²SCAN", "starting_structure": "a calculated one from the Alexandria database"}, "ground_state": {"method": "r²SCAN", "program": "dft", "energy_above_hull_meV_per_atom": 97, "magnetic_order": "antiferromagnetic"}, "notes_on_the_results": {"notes": ["Holes: 0.68 mₑ along c, 6.54 along b and 13.4 along a, with a harmonic mean of 1.76. Their density-of-states mass, with all bands and valleys, is 4.75 mₑ. At the edge's own wavevector, the next band of its spin lies 4.32 eV lower. Among the states within 0.1 eV of the edge, that vertical distance falls to about 3.79 eV.", "The gap of these bands, 0.26 eV, is well under HSE06's, 1.51, but HSE06 can overstate the gaps of such compounds, so either may be the nearer.", "The real crystal may be a metal, without these band edges.", "The magnetic cell is twice as large as the crystal's primitive cell. That folds the bands, so the next band can be the same one, brought from another wavevector.", "The remaining notes are on the crystal's structure and ground state.", "Another structure of this formula, one from the Materials Project in space group C2/c, lies 6 meV per atom below the crystal.", "In its magnetic order, a distortion strains the crystal by up to 0.8% and shifts atoms by up to 0.05 Å, which is averaged out in the structure that is given.", "Without a U, the gap in r²SCAN of a compound with moments on an open d shell can be several times too narrow."]}, "run_times": {"this_property": ["r²SCAN single point with band energies, 6 runs (12 atoms, 252 k-points, spin-polarised): from 12 s (bands at 1 k-point) to 43 s (bands at 95 k-points) on 16 vCPUs, summing to 2.2 min.", "BoltzTraP2, band interpolation and Boltzmann transport (12 atoms, 8 bands, 609 irreducible k-points): 9 s on 4 vCPUs (AMD EPYC).", "Together these used 36 vCPU-minutes."]}}